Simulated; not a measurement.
{"formula": "Ba2TaVS6", "space_group": "C2/m", "property": "orbital make-up of the electronic states", "method": {"name": "r²SCAN, with Löwdin's projections of the states", "program": "our DFT code", "known_error": "In our tests on 61 crystals, our DFT code and VASP agreed within 0.05 eV on a centre and 1 point on a share nine times in ten, but another choice of orbitals often changes a share by 10 to 60% of itself, and typically moves a centre by 0.1 eV, or by 0.3 for an early metal's d and 0.7 for a metal's p."}, "notes": ["Our DFT code projects the states on free atoms' orbitals, made orthogonal by Löwdin's method, and our own script averages over energy, so counts and shares are approximate.", "A shell's centre is the mean energy of the middle 80% of its filled states, over all its element's atoms, and its marks are the means around their 10% and 90% points. Its count includes its share of the bonds, so a formally empty shell has one too.", "Energies are from the valence-band top, and states are counted down to −17 eV. A shell may have gaps between its marks, so its centre is a mean and needn't be a level. Weight in a distant band can pull a mark far out, and the centre too.", "The shares of the highest filled and the lowest empty state are means over any states that are degenerate with them. Those within 0.3 eV can differ, since a flatter band nearby can outweigh that state.", "The rest of the states lies in shells that aren't named, such as most elements' outer s, or in no orbital, as between the atoms. Most metals' empty p shells aren't projected on, so their neighbours' counts and shares take in part of that weight.", "The empty d shell of Ba is projected on for the shares, and not for the counts.", "The d shell of Ba is wide enough to take in part of the neighbours' states, so its weight in the filled states can be too high.", "These states are calculated without spin–orbit coupling, which would split Ba 5p and Ta 5d.", "The remaining notes are on the crystal's structure and ground state.", "r²SCAN can choose the wrong magnetic order, or give one to a crystal that really has none."], "caution": "The crystal's structure or ground state is in some doubt; see the notes after the results.", "values": {"filled_shells": {"Ba 5p": {"electrons_per_atom": 6.0, "centre_eV": -12.79, "lower_mark_eV": -13.5, "upper_mark_eV": -12.0}, "Ta 5d": {"electrons_per_atom": 3.6, "centre_eV": null, "lower_mark_eV": null, "upper_mark_eV": -1.9}, "V 3d": {"electrons_per_atom": 3.7, "centre_eV": -2.16, "lower_mark_eV": -5.5, "upper_mark_eV": -0.2}, "S 3p": {"electrons_per_atom": 4.9, "centre_eV": -2.74, "lower_mark_eV": -4.7, "upper_mark_eV": -0.9}}, "shares_within_0.3_eV_of_the_valence_band_top_percent": {"V 3d": 56, "S 3p": 36, "Ta 5d": 4, "Ba 5d": 2, "the rest": 2}, "shares_within_0.3_eV_of_the_conduction_band_bottom_percent": {"V 3d": 66, "S 3p": 18, "Ta 5d": 11, "Ba 5d": 3, "the rest": 3}, "shares_of_the_highest_filled_state_percent": {"V 3d": 53, "S 3p": 43, "Ta 5d": 1, "the rest": 1}, "shares_of_the_lowest_empty_state_percent": {"V 3d": 65, "Ta 5d": 16, "S 3p": 13, "Ba 5d": 2, "the rest": 3}}, "structure": {"cell": {"a": 11.902, "b": 6.807, "c": 12.315, "beta": 112}, "sites": [["Ba", "4i", 0.1282, 0, 0.3698], ["Ba", "4i", 0.2869, 0, 0.8753], ["Ta", "2a", 0, 0, 0], ["Ta", "2d", 0, 0.5, 0.5], ["V", "4i", 0.425, 0, 0.2448], ["S", "4i", 0.2186, 0, 0.0991], ["S", "4i", 0.3664, 0, 0.6087], ["S", "8j", 0.016, 0.2507, 0.8654], ["S", "8j", 0.1224, 0.2537, 0.6397]], "relaxed_in": "r²SCAN", "starting_structure": "a calculated one from the Alexandria database"}, "ground_state": {"method": "r²SCAN", "program": "our DFT code", "energy_above_hull_meV_per_atom": 25, "magnetic_order": "antiferromagnetic", "kind_of_order_is_decided_in_this_method": false}, "notes_on_the_results": {"notes": ["Part of Ta 5d lies far down, among the s bands, which pull its lower mark down to −10.9 eV, and can pull its centre too, which comes out at −4.35 eV, so neither is given as a value.", "The highest energy at which Ba 5p holds most of the states is −12.68 eV, with no empty range between that and the next filled states.", "The remaining notes are on the crystal's structure and ground state.", "The crystal's relaxation began in space group R-3m with 20 atoms in the primitive cell, and didn't keep that symmetry.", "The magnetic order is undecided, since the states that were compared may fill their orbitals differently.", "The ground state's band edges weren't searched for again with spin–orbit coupling, so its gap with that may be too wide.", "Calculated moments can open a gap as narrow as this crystal's in one that is really a metal, as r²SCAN's do in TaSe₂, though a real gap may also be wider."]}, "run_times": {"this_property": ["Our DFT code, r²SCAN single point with density of states, 2 runs (40 atoms, 75 k-points, 405-point k-mesh for the density of states, spin-polarised): 3.5 min each on 16 vCPUs (AMD EPYC).", "Of these, the runs added for the analysis of the shells (methods run: r²SCAN) used 57 vCPU-minutes.", "Of these, the runs added for the analysis of the band edges (methods run: r²SCAN) used 56 vCPU-minutes.", "A calculation may also rest on runs that weren't added for it."]}}